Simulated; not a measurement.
{"formula": "Sr2FeMoO6", "space_group": "P2_1/c", "property": "magnetic ground state among collinear orders", "method": {"name": "r²SCAN+U (U = 2.5 eV on Fe and 2.7 eV on Mo)", "program": "dft", "known_error": "On oxides and halides with a U in our tests, it told rightly whether a magnet has a net moment or is an antiferromagnet in 158 of 184, missed measured ordered moments by 0.3 μB on average, and gave an order to 10 of 11 that really have none. Its competing phases and elements may have used any of our builds. Put on one zero, their energies agreed within 0.13 meV per atom in nine of ten, but about one magnetic run in fifty ended in another state."}, "notes": ["The moments are spins alone, and a site's is that within a sphere whose radius is about 0.4 of its atom's shortest bond. That holds only a third to three quarters of a 4d or 5d ion's spin.", "A label such as O1 counts that element's sites, in the structure's order.", "The gap in r²SCAN+U may be too narrow, but a U on Mo or W can also open a gap in a crystal that is really a metal."], "caution": "Some of these results are doubtful; see the notes after them.", "values": {"magnetic_order": "ferrimagnetic", "kind_of_order_is_decided_in_this_method": true, "net_moment_μB_per_formula_unit": 4.0, "magnetisation_T": 0.38, "site_moments_μB": {"Fe": 3.94, "Mo": -0.45, "O1": 0.1, "O2": 0.08, "O3": 0.08}, "list_of_orders": [{"order": "the ground state's order (spins opposed in all of the Fe–Mo pairs at 3.95 Å, all at 3.96 Å and none of the Fe–Fe pairs at 5.59 Å)", "energy_meV_per_magnetic_atom": -96}, {"order": "spins opposed in half of the Fe–Mo pairs at 3.95 Å, all at 3.96 Å and 2/5 of the Fe–Fe pairs at 5.59 Å", "energy_meV_per_magnetic_atom": -83}, {"order": "spins opposed in half of the Fe–Mo pairs at 3.95 Å, all at 3.96 Å and 3/5 of the Fe–Fe pairs at 5.59 Å", "energy_meV_per_magnetic_atom": -74}, {"order": "parallel spins (0.6 μB on Mo)", "energy_meV_per_magnetic_atom": 0}]}, "measured": ["Measured on Sr2FeMoO6 (I4/m): saturation magnetisation 0.25 T (298 K).", "Measured on Sr2FeMoO6 (tetragonal double perovskite, I4/m): saturation magnetisation 0.251 T (room-temperature value implied).", "Measured on Sr2FeMoO6 (tetragonal double perovskite, I4/m): saturation magnetisation 0.339 T (low temperature).", "Measured on Sr2FeMoO6 (tetragonal double perovskite, I4/m): saturation moment per atom 0.37 μB (polycrystal, 8.8% Fe/Mo antisite disorder, magnetisation curve).", "Measured on Sr2FeMoO6 (orthorhombic): saturation moment per atom 0.36 μB.", "Measured on Sr2FeMoO6 (I4/m): saturation moment per atom 0.3 μB (magnetization)."], "structure": {"cell": {"a": 5.588, "b": 5.571, "c": 9.708, "beta": 125.25}, "sites": [["Sr", "4e", 0.25, 0.0108, 0.7507], ["Fe", "2a", 0, 0, 0], ["Mo", "2d", 0.5, 0, 0.5], ["O", "4e", 0.2212, 0.2226, 0.4786], ["O", "4e", 0.2448, 0.7311, 0.4763], ["O", "4e", 0.2951, 0.0046, 0.2512]], "relaxed_in": "r²SCAN+U (U = 2.5 eV on Fe and 2.7 eV on Mo)", "starting_structure": "a calculated one from the Alexandria database"}, "ground_state": {"method": "r²SCAN+U", "program": "dft", "energy_above_hull_meV_per_atom": 0}, "notes_on_the_results": {"notes": ["By their coarse meshes of k-points, the list's energies can be several meV off.", "Spins are opposed in all of the Fe–Mo pairs at 3.95 Å and in all at 3.96 Å. The pairs that O bridges at over 140° are Fe–O–Mo at 3.95 Å (166 to 167°) and 3.96 Å (166°), all opposed.", "This is the lowest state found from 25 collinear starts. The list's distances and energies, per Fe or Mo atom, are from rougher runs with fewer k-points, on one structure close to the final one. With the two compared states relaxed and with the full k-points, this state lies 94 meV per Fe or Mo atom below parallel spins. The list leaves out further states, from −62 up.", "The electrons with a U may settle in several states, and this is the lowest that a search found in this cell."]}}